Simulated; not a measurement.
{"formula": "C11H14N2O4S", "space_group": "P2_1", "property": "electric field gradients and quadrupole couplings", "method": {"name": "r²SCAN+rVV10", "program": "dft", "known_error": "In our tests on 74 crystals, 83 quadrupole couplings of various elements lay typically 10% from the measured ones, and within 25% four times in five, though small ones can be far off."}, "notes": ["The gradients are for atoms at rest. Vzz is the tensor's principal value of largest size. A coupling is the size of eQVzz/h, for the isotope's tabulated quadrupole moment Q (Stone, IAEA, INDC(NDS)-0833, 2021). A site's number counts its element's sites in the structure's order.", "Our tests had no ²H, and no ¹⁴N in a molecule. Where water or a CH₃, NH₃ or NH₄ group turns, a measured coupling is an average, and can be far smaller.", "The remaining notes are on the crystal's structure and ground state.", "In a crystal of molecules, the gap in r²SCAN+rVV10 was typically 35 to 45% narrower than by G₀W₀ in our tests."], "caution": "Some of these results are doubtful; see the notes after them.", "structure": {"cell": {"a": 4.999, "b": 9.216, "c": 13.125, "beta": 99.25}, "sites": [["C", "2a", 0.05, 0, 0.2534], ["C", "2a", 0.0939, 0.9158, 0.083], ["C", "2a", 0.1313, 0.4981, 0.9583], ["C", "2a", 0.1841, 0.9173, 0.1889], ["C", "2a", 0.1745, 0.5843, 0.7873], ["C", "2a", 0.2314, 0.6223, 0.3733], ["C", "2a", 0.2624, 0.5829, 0.8941], ["C", "2a", 0.2782, 0.9112, 0.7918], ["C", "2a", 0.2918, 0.1502, 0.8565], ["C", "2a", 0.3174, 0.6721, 0.7201], ["C", "2a", 0.3575, 0.6266, 0.6265], ["H", "2a", 0.1235, 0.0032, 0.3358], ["H", "2a", 0.1175, 0.7235, 0.3668], ["H", "2a", 0.1226, 0.5395, 0.4095], ["H", "2a", 0.1521, 0.1163, 0.9074], ["H", "2a", 0.1972, 0.8519, 0.0317], ["H", "2a", 0.1829, 0.2072, 0.7898], ["H", "2a", 0.2039, 0.4954, 0.0406], ["H", "2a", 0.2701, 0.5852, 0.2982], ["H", "2a", 0.3053, 0.5171, 0.6006], ["H", "2a", 0.3627, 0.8564, 0.2221], ["H", "2a", 0.3672, 0.3252, 0.2402], ["H", "2a", 0.4475, 0.2206, 0.8973], ["H", "2a", 0.4385, 0.6467, 0.9259], ["H", "2a", 0.4535, 0.823, 0.5626], ["O", "2a", 0.0354, 0.9039, 0.7936], ["O", "2a", 0.3191, 0.0147, 0.5312], ["O", "2a", 0.3184, 0.2703, 0.5933], ["O", "2a", 0.4333, 0.0276, 0.8234], ["N", "2a", 0.4316, 0.8056, 0.7581], ["N", "2a", 0.4863, 0.7134, 0.5617], ["S", "2a", 0.4541, 0.1535, 0.5496]], "relaxed_in": "r²SCAN+rVV10", "starting_structure": "a measured one from the Crystallography Open Database"}, "values": {"sites": {"C1": {"Vzz_1e21_V_per_m2": 2.74, "asymmetry": 0.16}, "C2": {"Vzz_1e21_V_per_m2": 2.76, "asymmetry": 0.21}, "C3": {"Vzz_1e21_V_per_m2": 3.13, "asymmetry": 0.01}, "C4": {"Vzz_1e21_V_per_m2": 2.98, "asymmetry": 0.13}, "C5": {"Vzz_1e21_V_per_m2": 2.56, "asymmetry": 0.52}, "C6": {"Vzz_1e21_V_per_m2": 2.28, "asymmetry": 0.12}, "C7": {"Vzz_1e21_V_per_m2": 2.71, "asymmetry": 0.19}, "C8": {"Vzz_1e21_V_per_m2": -2.23, "asymmetry": 0.91}, "C9": {"Vzz_1e21_V_per_m2": 5.04, "asymmetry": 0.04}, "C10": {"Vzz_1e21_V_per_m2": 2.14, "asymmetry": 0.98}, "C11": {"Vzz_1e21_V_per_m2": -2.87, "asymmetry": 0.28}, "H1": {"Vzz_1e21_V_per_m2": 2.82, "asymmetry": 0.07, "isotope": "2H", "quadrupole_coupling_size_MHz": 0.195, "highest_NQR_line_MHz": 0.15}, "H2": {"Vzz_1e21_V_per_m2": 2.74, "asymmetry": 0.05, "isotope": "2H", "quadrupole_coupling_size_MHz": 0.19, "highest_NQR_line_MHz": 0.145}, "H3": {"Vzz_1e21_V_per_m2": 2.73, "asymmetry": 0.05, "isotope": "2H", "quadrupole_coupling_size_MHz": 0.189, "highest_NQR_line_MHz": 0.144}, "H4": {"Vzz_1e21_V_per_m2": 2.75, "asymmetry": 0.09, "isotope": "2H", "quadrupole_coupling_size_MHz": 0.19, "highest_NQR_line_MHz": 0.147}, "H5": {"Vzz_1e21_V_per_m2": 2.89, "asymmetry": 0.07, "isotope": "2H", "quadrupole_coupling_size_MHz": 0.2, "highest_NQR_line_MHz": 0.153}, "H6": {"Vzz_1e21_V_per_m2": 2.75, "asymmetry": 0.09, "isotope": "2H", "quadrupole_coupling_size_MHz": 0.19, "highest_NQR_line_MHz": 0.147}, "H7": {"Vzz_1e21_V_per_m2": 2.8, "asymmetry": 0.05, "isotope": "2H", "quadrupole_coupling_size_MHz": 0.194, "highest_NQR_line_MHz": 0.148}, "H8": {"Vzz_1e21_V_per_m2": 2.69, "asymmetry": 0.03, "isotope": "2H", "quadrupole_coupling_size_MHz": 0.186, "highest_NQR_line_MHz": 0.141}, "H9": {"Vzz_1e21_V_per_m2": 2.75, "asymmetry": 0.13, "isotope": "2H", "quadrupole_coupling_size_MHz": 0.19, "highest_NQR_line_MHz": 0.149}, "H10": {"Vzz_1e21_V_per_m2": 2.86, "asymmetry": 0.06, "isotope": "2H", "quadrupole_coupling_size_MHz": 0.198, "highest_NQR_line_MHz": 0.151}, "H11": {"Vzz_1e21_V_per_m2": 3.27, "asymmetry": 0.2, "isotope": "2H", "quadrupole_coupling_size_MHz": 0.226, "highest_NQR_line_MHz": 0.181}, "H12": {"Vzz_1e21_V_per_m2": 2.83, "asymmetry": 0.08, "isotope": "2H", "quadrupole_coupling_size_MHz": 0.196, "highest_NQR_line_MHz": 0.151}, "H13": {"Vzz_1e21_V_per_m2": 2.88, "asymmetry": 0.07, "isotope": "2H", "quadrupole_coupling_size_MHz": 0.199, "highest_NQR_line_MHz": 0.153}, "H14": {"Vzz_1e21_V_per_m2": 3.09, "asymmetry": 0.2, "isotope": "2H", "quadrupole_coupling_size_MHz": 0.213, "highest_NQR_line_MHz": 0.17}, "O1": {"Vzz_1e21_V_per_m2": -13.0, "asymmetry": 0.52, "isotope": "17O", "quadrupole_coupling_size_MHz": 8.07, "highest_NQR_line_MHz": 2.31}, "O2": {"Vzz_1e21_V_per_m2": 11.9, "asymmetry": 0.2, "isotope": "17O", "quadrupole_coupling_size_MHz": 7.39, "highest_NQR_line_MHz": 2.2}, "O3": {"Vzz_1e21_V_per_m2": 12.0, "asymmetry": 0.15, "isotope": "17O", "quadrupole_coupling_size_MHz": 7.45, "highest_NQR_line_MHz": 2.23}, "O4": {"Vzz_1e21_V_per_m2": 16.5, "asymmetry": 0.58, "isotope": "17O", "quadrupole_coupling_size_MHz": 10.2, "highest_NQR_line_MHz": 2.9}, "N1": {"Vzz_1e21_V_per_m2": -9.25, "asymmetry": 0.22, "Vzz_axis": "at 89° to the line to its nearest atom, an H", "isotope": "14N", "quadrupole_coupling_size_MHz": 4.57, "highest_NQR_line_MHz": 3.67}, "N2": {"Vzz_1e21_V_per_m2": -9.3, "asymmetry": 0.35, "Vzz_axis": "at 78° to the line to its nearest atom, an H", "isotope": "14N", "quadrupole_coupling_size_MHz": 4.59, "highest_NQR_line_MHz": 3.84}, "S": {"Vzz_1e21_V_per_m2": 4.71, "asymmetry": 0.54, "isotope": "33S", "quadrupole_coupling_size_MHz": 7.91, "highest_NQR_line_MHz": 4.14}}}, "ground_state": {"method": "r²SCAN+rVV10", "program": "dft", "energy_above_hull_meV_per_atom": 217, "magnetic_order": "none"}, "notes_on_the_results": {"notes": ["By Löwdin's projections, N1's p orbital along the axis of Vzz holds 1.66 electrons, and the two across it 1.23 each on average; N2's p orbital along the axis of Vzz holds 1.71 electrons, and the two across it 1.26 each on average. These counts move charge from anions to cations, so they compare only between sites with like neighbours, and to about 0.03 electron. In our tests such counts followed large changes of a gradient, but not always those of about 10%.", "Where the asymmetry is near 1, Vzz's sign and axis say little."]}, "run_times": {"this_property": ["r²SCAN+rVV10 single point with electric field gradients (64 atoms, 72 k-points): 47 s on 16 vCPUs (Intel Xeon).", "r²SCAN+rVV10 single point (64 atoms, 72 k-points): 66 s on 16 vCPUs (Intel Xeon).", "Together these used 30 vCPU-minutes."]}}